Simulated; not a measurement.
{"formula": "Sc2ZnIn", "space_group": "P4/mmm", "property": "optical response and colour of a metal", "method": {"name": "r²SCAN", "program": "dft", "known_error": "In our tests on 21 metals, its reflectance near 633 nm missed the measured one by 4 percentage points in the median, but by 19 to 28 in copper, TiN and AuAl₂, and in an earlier test by 38 in VN."}, "notes": ["The spectrum is that of independent particles, without local fields or spin–orbit coupling. The free electrons' damping isn't calculated, but taken as 0.1 eV. The transitions between bands are smeared by 0.1 eV, and their lifetimes, which would smooth peaks and dips, are left out.", "A reflectance is a flat surface's at normal incidence, and the colour is that of its mirror reflection in daylight. They and ε are means over polarisations. The film is free-standing and has that mean ε, and the sunlight is AM1.5G. The sphere is far smaller than the wavelength, and a value for a range is a mean over photon energy.", "The lowest plasmon is taken as the first energy at which ε₁ rises through zero with an ε₂ under 2, or under 5 if that zero is sharp. The strongest peak of energy loss can lie far higher. Over 8 eV ε₁ often grazes zero, so the plasmon can be many eV wide, and another zero could have counted. Its energy hasn't been tested against measurement."], "caution": "The crystal's structure or ground state is in some doubt; see the notes after the results.", "values": {"unscreened_plasma_energy_of_free_electrons_eV": 3.31, "least_unscreened_plasma_energy_over_polarisations_eV": 2.95, "polarisation_of_plasmon_and_onset": "across c", "lowest_plasmon_eV": 13.06, "interband_onset_eV": null, "reflectance_percent": {"450 nm": 49, "550 nm": 52, "633 nm": 57, "650 nm": 57}, "permittivity_at_633_nm": {"ε1": -0.72, "ε2": 23}, "interband_ε2": {"0.5 eV": 4.9, "0.75 eV": 6.7, "1 eV": 21, "1.25 eV": 28, "1.5 eV": 30, "2 eV": 22, "3 eV": 14, "5 eV": 8.9}, "plasmonic_quality_−ε1/ε2_at_633_nm": 0.03, "colour_CIELAB": {"L*": 78, "a*": 2, "b*": 4, "C*": 4}, "sunlight_absorbed_by_an_opaque_piece_percent": 47, "daylight_through_a_10_nm_film_percent": 24, "width_of_hyperbolic_range_eV": 0.06, "absorption_of_a_small_sphere_in_water_um2_per_um3": {"400 to 700 nm": 15, "700 to 1350 nm": 3.7}, "mean_interband_ε2_from_800_to_2500_nm": 19}, "structure": {"cell": {"a": 3.413, "c": 6.981}, "sites": [["Sc", "2g", 0, 0, 0.2285], ["Zn", "1c", 0.5, 0.5, 0], ["In", "1d", 0.5, 0.5, 0.5]], "relaxed_in": "r²SCAN", "starting_structure": "a calculated one from the Alexandria database"}, "ground_state": {"method": "r²SCAN", "program": "dft", "energy_above_hull_meV_per_atom": 4, "magnetic_order": "none"}, "notes_on_the_results": {"notes": ["The free electrons' plasma energy is 3.31 eV (3.5 across c and 2.9 along c). The plasmon is given for light polarised across c, where the crystal conducts best. That polarisation's ε₁ first rises through zero at 0.69 eV, but with an ε₂ of 8.5 that is too damped to count as a plasmon. The lowest zero that is sharp, or has little loss, is the plasmon at 13.06 eV.", "Up to 8 eV, the mean ε₂ of the transitions between bands has local peaks of 31 at 1.5 eV and 12 at 5.8 eV. For light polarised across c, the ε₂ of the transitions between bands is already over 1 at 0.3 eV, the lowest energy that is looked at, so no onset is given. A clear window, in which it stays under 1 just above the plasmon, is looked for only where the plasmon lies under 5 eV.", "Between 0.5 and 5 eV, a small sphere of it in water absorbs with its most prominent peak at 4.64 eV, where its cross-section for each volume is 59 μm² per μm³ and ε is −1.0 + 5.8i for the polarisation that absorbs most. The sphere's plasmon needs ε₁ near −3.5 and a small ε₂.", "From 0.56 eV to 0.62 eV the crystal is hyperbolic: ε₁ is negative for one polarisation and positive for another, and in both larger in size than ε₂. The loss matters least at 0.58 eV, where ε is −16 + 11i across c and 10 + 6.7i along c. Its lower end is set by the positive ε₁, and just beyond it ε is 6.2 + 7.0i along c. Its upper end is set by the negative ε₁, and just beyond it ε is −8.1 + 9.3i across c.", "The remaining notes are on the crystal's structure and ground state.", "Learned potentials relaxed some other structures of this formula and put them higher, and DFT didn't calculate them, so one may still be lower."]}, "run_times": {"this_property": ["r²SCAN single point with independent-particle optics (4 atoms, 810 k-points, 34 empty bands, k·p interpolation between the k-points): 5.0 min on 4 vCPUs (AMD EPYC)."]}}